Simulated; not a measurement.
{"material": "amorphous SiO₂/largely crystalline HfO₂ with an oxide layer of 75% Bi and 25% La", "family": "dipole layers between amorphous silica and largely crystalline hafnia", "design": {"dopant": "La", "codopant": "Bi", "share": 75}, "added_cations_1e14_per_cm2": {"Bi": 5.44, "La": 1.81}, "method": "Learned potentials made this structure. NEP89 quenched the two films, and PET-MAD relaxed them, and then, with every mass set to 25 u, melted the middle of the stack at 5000 K, held it at 3200 K for 4.5 ps, cooled it to 1400 K in 9 ps and then to 100 K, and relaxed it. r²SCAN at 500 eV (PAW, Γ point, dipole correction) then relaxed it for up to 12 steps, towards 0.12 eV/Å. Atoms tagged 0 stayed where the potentials put them, and those tagged 2 moved as one body. The undoped stacks' and crystalline oxides' values were calculated beforehand in the DFT code, with the same PAW files. A threshold shift is the vacuum step of a blank, which is the same stack with a layer of HfO₂, less this stack's.", "check_against_measurements": "This method missed its check: for six elements, differences between mean shifts were 0.32 V off, where 0.25 was allowed and predicting no change gives 0.44. That supports a large change's direction, and not its size. The other quantities are unchecked. No measured shift was compared for Bi.", "limits": "There is no silicon channel, gate metal or fixed charge, and the layer was put at the interface by hand. The potentials have no explicit long-range electrostatics. PET-MAD's energies favour large dipoles more than r²SCAN's do, so it probably exaggerates differences between layers. The slab's free faces can set its gap. The melt's height is fixed by an assumed volume for each oxide, which the added thickness mostly repeats.", "note": "This is one small glass. Its step scatters from glass to glass by 0.6 to 1.2 V, depending on the layer, so only the mean of many is a prediction. A state's shares are as the DFT code divides it among the atoms, and another division would give other shares.", "zero_of_the_shifts": "The blank only adds HfO₂ to HfO₂, which should shift nothing, yet its vacuum step lies 0.26 ± 0.05 V from that of the stack with no layer, for an unknown cause. So the zero of these shifts is unsure by about that much, and those from the blank were mostly more negative than the measured ones.", "threshold_shift_of_all_cells_V": {"mean": -0.705, "standard_error": 0.06, "cells": 126, "mean_from_the_stack_with_no_layer": -0.448}, "r2SCAN": {"vacuum_step_hafnia_less_silica_eV": -0.051, "slab_gap_eV": 3.426, "highest_filled_state_shares": {"O": 0.95, "Si": 0.0, "Hf": 0.05, "Bi": 0.0, "La": 0.0}, "lowest_empty_state_shares": {"O": 0.45, "Si": 0.01, "Hf": 0.02, "Bi": 0.48, "La": 0.03}, "threshold_shift_V": -1.948, "largest_force_left_eV_per_angstrom": 0.637, "dopants": {"Bi": {"effective_coordination_number": 3.25, "oxygen_bond_angstrom": 2.145, "share_of_its_oxygens_on_Si": 0.24, "share_of_its_oxygens_on_Hf": 0.41}, "La": {"effective_coordination_number": 4.69, "oxygen_bond_angstrom": 2.383, "share_of_its_oxygens_on_Si": 0.1, "share_of_its_oxygens_on_Hf": 0.4}}, "Si_O_Si_bridges": 46, "oxygens_on_one_Si": 4, "O_O_bonds": 0}, "HSE06_on_that_structure": {"vacuum_step_hafnia_less_silica_eV": -0.069, "slab_gap_eV": 4.226}, "structure_from_the_learned_potentials": {"cell_angstrom": [10.5, 10.5, 30.0], "elements": "O O O O Si O O Si O O O Si O O Si O O Si O O O O O O O O O O Si O Si O Si O O Si O Si O O O O Si O Si O O Si O O Si Si Si O O Si O O O O O Si Si O Si Si O Si Si Si O O O O O O O O O O O Hf Hf O Hf Hf O O O O O O O O O O O O O Hf O Hf O Hf O O O Hf O O O O Hf O O O O O Hf O Hf O Hf Hf Hf Hf Hf Hf Hf Hf O O O Hf Hf O O Hf O O O Hf O Hf O Bi O Bi O La O O O Bi O O O O O Bi O La Bi Bi", "tags": "10111101010011110011001101001001100010001001010101010111000000010100100111211111222121211122212122222212121112221111221211211111212212222222111211111111111111111111", "positions_angstrom": [[1.022, 2.085, 9.889], [8.316, 8.392, 5.624], [5.172, 4.174, 11.835], [1.864, 0.575, 12.354], [1.724, 2.17, 12.772], [8.483, 7.479, 12.39], [6.318, 6.711, 5.446], [4.358, 2.729, 11.682], [1.421, 1.264, 5.7], [6.713, 0.538, 10.44], [6.534, 1.057, 6.125], [5.37, 5.598, 6.137], [4.603, 9.519, 10.577], [4.436, 5.156, 9.726], [9.077, 8.886, 12.966], [10.323, 3.394, 16.189], [9.181, 1.003, 5.766], [1.27, 0.757, 8.997], [7.943, 10.013, 12.52], [0.231, 2.678, 12.29], [0.269, 9.429, 5.9], [5.67, 9.144, 5.932], [9.221, 8.958, 14.525], [3.332, 7.478, 9.31], [2.613, 5.385, 7.741], [6.772, 6.156, 10.848], [7.86, 4.992, 8.302], [8.038, 2.604, 7.482], [5.268, 5.602, 11.044], [3.978, 0.631, 5.9], [2.709, 4.539, 6.356], [9.261, 6.242, 10.158], [3.718, 8.133, 10.745], [3.137, 3.019, 6.654], [5.168, 0.045, 8.198], [8.206, 8.943, 8.525], [1.292, 9.984, 9.977], [0.126, 0.5, 6.283], [1.202, 4.577, 5.764], [2.591, 0.856, 8.07], [2.782, 3.046, 11.873], [9.595, 8.329, 7.946], [6.825, 8.054, 6.207], [4.503, 6.969, 11.616], [2.78, 1.459, 6.569], [4.514, 1.755, 10.349], [8.992, 4.563, 5.962], [8.105, 7.103, 10.869], [10.44, 6.802, 5.972], [4.793, 1.888, 13.009], [10.389, 5.257, 6.445], [1.356, 9.738, 11.592], [3.793, 6.082, 8.581], [10.466, 9.213, 12.173], [9.416, 3.676, 10.12], [7.862, 0.837, 11.558], [3.939, 5.173, 5.469], [8.042, 10.459, 7.959], [7.034, 8.044, 7.836], [0.086, 0.824, 7.896], [4.993, 6.322, 7.538], [9.786, 8.22, 6.331], [7.77, 4.099, 6.952], [8.033, 8.56, 10.09], [9.235, 4.966, 9.171], [5.228, 0.364, 9.812], [6.305, 4.276, 6.294], [5.329, 0.082, 6.575], [10.203, 2.439, 10.762], [7.97, 1.132, 6.847], [10.423, 5.112, 8.079], [2.493, 8.565, 11.717], [4.613, 5.238, 18.891], [9.87, 3.539, 20.909], [5.733, 7.058, 24.5], [9.868, 7.015, 20.797], [4.616, 3.515, 20.836], [7.147, 3.558, 20.734], [4.633, 0.07, 20.919], [1.902, 7.077, 20.592], [8.495, 1.806, 22.738], [1.775, 8.803, 24.126], [4.362, 0.055, 23.027], [3.19, 6.977, 17.048], [9.609, 3.557, 23.027], [5.995, 5.301, 20.374], [5.774, 5.301, 22.544], [7.485, 5.251, 18.854], [6.1, 1.185, 15.215], [7.156, 7.041, 20.595], [8.175, 7.053, 24.552], [2.923, 0.054, 24.551], [3.246, 5.305, 22.739], [1.074, 7.267, 15.267], [0.482, 7.056, 24.498], [3.401, 9.449, 14.847], [5.733, 3.554, 24.502], [0.525, 8.803, 22.541], [2.923, 3.554, 24.554], [1.775, 5.304, 24.126], [8.174, 0.054, 24.551], [7.027, 8.803, 24.128], [1.911, 0.053, 20.808], [1.776, 1.802, 24.127], [1.902, 3.526, 20.534], [0.524, 5.305, 22.54], [9.87, 0.106, 20.876], [0.774, 8.816, 20.424], [4.63, 7.055, 20.819], [3.246, 1.806, 22.738], [8.497, 8.804, 22.737], [8.495, 5.305, 22.736], [8.648, 7.018, 19.078], [4.593, 1.756, 18.879], [2.098, 5.351, 18.834], [2.147, 8.91, 18.861], [8.174, 3.556, 24.554], [5.773, 1.796, 22.544], [3.361, 7.09, 19.062], [0.523, 1.795, 22.542], [3.33, 3.547, 19.05], [4.654, 8.88, 18.906], [7.026, 1.802, 24.128], [6.039, 8.74, 20.398], [3.329, 0.04, 19.372], [0.8, 5.313, 20.444], [0.756, 1.778, 20.425], [8.577, 3.539, 19.314], [4.36, 3.556, 23.031], [5.984, 1.826, 20.383], [2.923, 7.054, 24.552], [5.774, 8.802, 22.544], [9.99, 5.166, 18.887], [9.612, 0.055, 23.025], [7.026, 5.304, 24.129], [3.246, 8.804, 22.737], [0.483, 3.556, 24.496], [4.361, 7.056, 23.028], [5.733, 0.055, 24.5], [0.482, 0.055, 24.498], [7.394, 1.908, 18.828], [8.647, 0.135, 19.122], [7.343, 8.674, 18.695], [9.612, 7.055, 23.025], [8.476, 10.414, 17.002], [10.278, 8.831, 16.341], [2.092, 1.623, 18.817], [1.322, 1.994, 16.397], [6.26, 8.808, 15.154], [5.179, 9.945, 13.644], [2.022, 2.394, 14.317], [9.879, 8.911, 18.975], [9.243, 1.122, 10.751], [3.144, 7.396, 15.039], [2.676, 3.496, 16.993], [6.805, 3.78, 14.783], [9.898, 1.833, 18.91], [9.433, 7.081, 17.109], [7.575, 2.049, 12.572], [4.912, 2.956, 14.932], [7.122, 0.024, 20.496], [0.798, 5.416, 16.826], [6.394, 9.856, 16.924], [8.073, 2.165, 14.664]]}, "structure_after_r2SCAN": {"cell_angstrom": [10.5, 10.5, 30.0], "elements": "O O O O Si O O Si O O O Si O O Si O O Si O O O O O O O O O O Si O Si O Si O O Si O Si O O O O Si O Si O O Si O O Si Si Si O O Si O O O O O Si Si O Si Si O Si Si Si O O O O O O O O O O O Hf Hf O Hf Hf O O O O O O O O O O O O O Hf O Hf O Hf O O O Hf O O O O Hf O O O O O Hf O Hf O Hf Hf Hf Hf Hf Hf Hf Hf O O O Hf Hf O O Hf O O O Hf O Hf O Bi O Bi O La O O O Bi O O O O O Bi O La Bi Bi", "tags": "10111101010011110011001101001001100010001001010101010111000000010100100111211111222121211122212122222212121112221111221211211111212212222222111211111111111111111111", "positions_angstrom": [[1.032, 2.065, 9.902], [8.316, 8.392, 5.624], [5.176, 4.158, 11.827], [1.901, 0.501, 12.224], [1.726, 2.095, 12.714], [8.501, 7.41, 12.381], [6.318, 6.711, 5.446], [4.374, 2.704, 11.723], [1.421, 1.264, 5.7], [6.708, 0.584, 10.406], [6.534, 1.057, 6.125], [5.37, 5.598, 6.137], [4.581, 9.533, 10.56], [4.438, 5.144, 9.709], [9.051, 8.855, 12.9], [9.741, 2.495, 15.678], [9.181, 1.003, 5.766], [1.27, 0.757, 8.997], [7.979, 9.938, 12.345], [0.244, 2.628, 12.276], [0.269, 9.429, 5.9], [5.67, 9.144, 5.932], [9.162, 9.068, 14.455], [3.344, 7.491, 9.272], [2.613, 5.385, 7.741], [6.775, 6.12, 10.832], [7.86, 4.992, 8.302], [8.038, 2.604, 7.482], [5.269, 5.576, 11.037], [3.978, 0.631, 5.9], [2.709, 4.539, 6.356], [9.262, 6.243, 10.143], [3.755, 8.121, 10.705], [3.137, 3.019, 6.654], [5.168, 0.045, 8.198], [8.206, 8.943, 8.525], [1.261, 9.925, 9.896], [0.126, 0.5, 6.283], [1.202, 4.577, 5.764], [2.591, 0.856, 8.07], [2.791, 3.032, 11.905], [9.595, 8.329, 7.946], [6.825, 8.054, 6.207], [4.499, 6.948, 11.568], [2.78, 1.459, 6.569], [4.485, 1.759, 10.354], [8.992, 4.563, 5.962], [8.094, 7.08, 10.863], [10.44, 6.802, 5.972], [4.787, 1.84, 13.022], [10.389, 5.257, 6.445], [1.325, 9.667, 11.5], [3.793, 6.082, 8.581], [10.48, 9.123, 12.122], [9.441, 3.682, 10.114], [7.844, 0.843, 11.561], [3.939, 5.173, 5.469], [8.042, 10.459, 7.959], [7.034, 8.044, 7.836], [0.086, 0.824, 7.896], [4.993, 6.322, 7.538], [9.786, 8.22, 6.331], [7.77, 4.099, 6.952], [8.015, 8.525, 10.072], [9.235, 4.966, 9.171], [5.225, 0.384, 9.819], [6.305, 4.276, 6.294], [5.329, 0.082, 6.575], [10.189, 2.42, 10.759], [7.97, 1.132, 6.847], [10.423, 5.112, 8.079], [2.504, 8.532, 11.67], [3.736, 4.663, 18.72], [8.997, 2.973, 20.675], [4.861, 6.481, 24.273], [9.0, 6.405, 20.527], [3.743, 2.939, 20.623], [6.267, 2.989, 20.53], [3.753, -0.49, 20.687], [1.041, 6.493, 20.384], [7.623, 1.23, 22.51], [0.903, 8.226, 23.899], [3.49, -0.522, 22.8], [2.638, 6.469, 16.846], [8.737, 2.98, 22.8], [5.144, 4.741, 20.184], [4.902, 4.724, 22.317], [6.601, 4.695, 18.637], [5.078, 0.746, 15.4], [6.295, 6.466, 20.399], [7.303, 6.476, 24.325], [2.051, -0.523, 24.323], [2.374, 4.728, 22.511], [0.373, 6.724, 15.275], [-0.39, 6.479, 24.271], [2.475, 9.11, 14.864], [4.861, 2.977, 24.274], [-0.347, 8.226, 22.314], [2.051, 2.977, 24.327], [0.903, 4.727, 23.899], [7.302, -0.523, 24.323], [6.155, 8.226, 23.9], [1.046, -0.524, 20.565], [0.904, 1.225, 23.899], [1.018, 2.945, 20.249], [-0.348, 4.728, 22.313], [9.003, -0.456, 20.646], [-0.077, 8.227, 20.216], [3.77, 6.486, 20.595], [2.374, 1.229, 22.51], [7.625, 8.227, 22.51], [7.623, 4.728, 22.509], [7.759, 6.453, 18.85], [3.672, 1.196, 18.676], [1.198, 4.842, 18.547], [1.254, 8.306, 18.603], [7.302, 2.979, 24.326], [4.901, 1.219, 22.317], [2.522, 6.528, 18.854], [-0.349, 1.218, 22.315], [2.497, 3.002, 18.858], [3.782, 8.325, 18.721], [6.154, 1.226, 23.901], [5.179, 8.176, 20.194], [2.459, -0.546, 19.132], [-0.091, 4.735, 20.191], [-0.138, 1.199, 20.173], [7.677, 2.957, 19.099], [3.488, 2.979, 22.803], [5.089, 1.251, 20.181], [2.051, 6.477, 24.324], [4.902, 8.225, 22.316], [9.124, 4.496, 18.592], [8.74, -0.522, 22.798], [6.154, 4.727, 23.901], [2.374, 8.227, 22.51], [-0.389, 2.979, 24.269], [3.489, 6.479, 22.8], [4.861, -0.522, 24.272], [-0.39, -0.522, 24.271], [6.469, 1.326, 18.628], [7.743, -0.442, 18.946], [6.518, 8.122, 18.526], [8.74, 6.478, 22.798], [7.634, 9.914, 16.813], [9.718, 8.281, 16.415], [1.156, 0.973, 18.497], [0.983, 1.315, 16.105], [5.475, 8.53, 14.792], [4.214, 9.888, 13.638], [2.021, 2.081, 14.28], [9.021, 8.349, 18.784], [9.216, 1.132, 10.704], [2.424, 7.025, 14.911], [1.926, 2.968, 16.829], [6.822, 2.97, 15.432], [8.972, 1.279, 18.693], [8.662, 6.525, 16.915], [7.643, 1.968, 12.669], [4.811, 2.725, 15.104], [6.249, -0.54, 20.324], [-0.07, 4.749, 16.582], [5.56, 9.385, 16.666], [8.031, 1.387, 14.829]]}, "run_times": ["melt and quench of 2 cells with the learned potential PET-MAD, 64 runs (164 atoms): 2,636 to 8,797 s each on 4 vCPUs (AMD EPYC, Intel Xeon).", "r²SCAN relaxation, 127 runs (164 atoms): 116 to 1,249 s each on 16 vCPUs (AMD EPYC, Intel Xeon).", "HSE06 single point, 4 runs (164 atoms): 659 to 1,110 s each on 16 vCPUs (Intel Xeon)."]}